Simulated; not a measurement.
{"formula": "Ca4V2O9", "space_group": "P-3c1", "property": "electric field gradients and quadrupole couplings", "method": {"name": "r²SCAN", "program": "dft", "known_error": "In our tests on 74 crystals, 83 quadrupole couplings of various elements lay typically 10% from the measured ones, and within 25% four times in five, though small ones can be far off."}, "notes": ["The gradients are for atoms at rest. Vzz is the tensor's principal value of largest size. A coupling is the size of eQVzz/h, for the isotope's tabulated quadrupole moment Q (Stone, IAEA, INDC(NDS)-0833, 2021). A site's number counts its element's sites in the structure's order.", "The remaining notes are on the crystal's structure and ground state.", "In our tests on thirteen oxides of pentavalent V, the gap in r²SCAN was from 13% narrower than the measured one to 30% wider, and more often wider."], "caution": "Some of these results are doubtful; see the notes after them.", "structure": {"cell": {"a": 5.496, "c": 14.283}, "sites": [["Ca", "4d", "1/3", "2/3", 0.0305], ["Ca", "4d", "1/3", "2/3", 0.3034], ["V", "4c", 0, 0, 0.1477], ["O", "6f", 0.2563, 0, 0.25], ["O", "12g", 0.0434, 0.3079, 0.9093]], "relaxed_in": "r²SCAN", "starting_structure": "a guess, made by putting other elements into a known structure and scaling its cell"}, "values": {"sites": {"Ca1": {"Vzz_1e21_V_per_m2": 1.99, "asymmetry": 0.0, "isotope": "43Ca", "quadrupole_coupling_size_MHz": 1.97, "highest_NQR_line_MHz": 0.422}, "Ca2": {"Vzz_1e21_V_per_m2": 3.62, "asymmetry": 0.0, "isotope": "43Ca", "quadrupole_coupling_size_MHz": 3.57, "highest_NQR_line_MHz": 0.764}, "V": {"Vzz_1e21_V_per_m2": 1.29, "asymmetry": 0.0, "Vzz_axis": "along c", "isotope": "51V", "quadrupole_coupling_size_MHz": 1.62, "highest_NQR_line_MHz": 0.348}, "O1": {"Vzz_1e21_V_per_m2": -5.95, "asymmetry": 0.17, "isotope": "17O", "quadrupole_coupling_size_MHz": 3.69, "highest_NQR_line_MHz": 1.1}, "O2": {"Vzz_1e21_V_per_m2": -2.84, "asymmetry": 1.0, "isotope": "17O", "quadrupole_coupling_size_MHz": 1.76, "highest_NQR_line_MHz": 0.465}}}, "ground_state": {"method": "r²SCAN", "program": "dft", "energy_above_hull_meV_per_atom": 125, "magnetic_order": "none"}, "notes_on_the_results": {"notes": ["By Löwdin's projections, V's d orbitals hold 3.14 electrons, and dxy + dx²−y² − (dxz + dyz)/2 − dz² is 0.00, with z along the axis of Vzz. These counts move charge from anions to cations, so they compare only between sites with like neighbours, and to about 0.03 electron. A positive imbalance makes Vzz more positive, but uneven p orbitals, which aren't counted, often outweigh it.", "Where the asymmetry is near 1, Vzz's sign and axis say little."]}, "run_times": {"this_property": ["r²SCAN single point with electric field gradients (30 atoms, 144 k-points): 9 s on 16 vCPUs (AMD EPYC).", "r²SCAN single point (30 atoms, 144 k-points): 10 s on 16 vCPUs (AMD EPYC).", "Together these used 5.1 vCPU-minutes."]}}